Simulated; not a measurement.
{"formula": "La2NiSb", "space_group": "Pnma", "property": "surface energy and work function", "of": {"face": "(0 0 1)", "termination": "La, with Sb at 0.50 Å beneath it as cut"}, "method": {"name": "r²SCAN+rVV10 on a slab", "program": "dft", "known_error": "In our r²SCAN tests on four faces of Fe and Ni, work functions were 0.25 to 1.0 eV too low, and Fe's mean surface energy matched measurement; other magnets' are untested."}, "notes": ["The slab was started in the crystal's magnetic order, and no other was tried at the face.", "The surface stress is rough: in our test on one face of a metal, it went from 0.8 to 1.9 N/m with the mesh and the thickness.", "The cut breaks 16.0 La–Sb (3.32 to 3.56 Å) and 10.6 La–La (4.01 Å) bonds per nm², for the two new faces together.", "The slab is bare and stoichiometric. A learned potential (PET-OMat) chose its cut and starting positions, from which r²SCAN+rVV10 relaxed it. A reconstruction may have been missed, and no other thickness was tried.", "The values leave out spin–orbit coupling."], "caution": "The crystal's structure or ground state is in some doubt; see the notes after the results.", "values": {"surface_energy_J_per_m2": 1.01, "work_function_eV": 2.87, "tensile_surface_stress_averaged_over_directions_N_per_m": 0.4, "outer_atoms_move_out_from_slab_middle_A": {"La": -0.09}}, "structure": {"cell": {"a": 8.237, "b": 4.566, "c": 11.732}, "sites": [["La", "4c", 0.0377, 0.25, 0.1996], ["La", "4c", 0.2813, 0.25, 0.9504], ["Ni", "4c", 0.4366, 0.25, 0.5197], ["Sb", "4c", 0.1719, 0.25, 0.6572]], "relaxed_in": "r²SCAN+rVV10", "starting_structure": "a calculated one from the Open Quantum Materials Database", "slab": {"atoms": 16, "thickness_A": 11.7, "surface_cell": {"a": 4.57, "b": 8.24, "gamma": 90.0}}}, "ground_state": {"method": "r²SCAN+rVV10", "program": "dft", "energy_above_hull_meV_per_atom": 0, "magnetic_order": "antiferromagnetic"}, "notes_on_the_results": {"notes": ["The remaining notes are on the crystal's structure and ground state.", "Only some starts reach its moments, and DFT often gives such a metal moments that the real one lacks, so this one's may not be real."]}, "run_times": {"this_property": ["The learned potential PET-OMat, first guess at the structure, which DFT may not use (16 atoms): 8 s on 4 vCPUs (AMD EPYC).", "The learned potential PET-OMat, screening and relaxations of candidate slabs, 3 runs (at most 96 atoms): from 36 s (1 face) to 4.5 min (15 faces) on 16 vCPUs, summing to 6.2 min.", "r²SCAN+rVV10 relaxation in a fixed cell, 4 runs (spin-polarised, cell with vacuum): from 2.2 min (16 atoms, 40 k-points, 5 steps) to 8.3 min (32 atoms, 24 k-points, 6 steps) on 16 vCPUs (AMD EPYC), summing to 21 min.", "r²SCAN+rVV10 single point, 7 runs (spin-polarised): from 2.2 min (16 atoms, 84 k-points, cell with vacuum) to 10 min (32 atoms, 48 k-points, cell with vacuum) on 16 vCPUs (AMD EPYC), summing to 33 min.", "Together these used 16 vCPU-hours.", "These runs were for 4 cuts of its faces together."]}}